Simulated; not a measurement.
{"formula": "Cs4KCuSb2", "space_group": "R-3m", "property": "band gap", "method": {"name": "HSE06, without phonons or spin–orbit coupling, but for the values that name the coupling", "program": "dft", "known_error": "In our tests on 80 compounds of Cu or Ag, HSE06 missed the measured gap by 0.35 eV on average, and was usually too narrow."}, "notes": ["The change that spin–orbit coupling makes to the gap is from HSE06 made self-consistent with it.", "Coordinates of k are in the reciprocal axes of the conventional cell."], "structure": {"cell": {"a": 6.358, "c": 28.998}, "sites": [["Cs", "6c", 0, 0, 0.1424], ["Cs", "6c", 0, 0, 0.2845], ["K", "3a", 0, 0, 0], ["Cu", "3b", 0, 0, 0.5], ["Sb", "6c", 0, 0, 0.4144]], "relaxed_in": "r²SCAN+rVV10", "starting_structure": "a calculated one from the Open Quantum Materials Database"}, "values": {"band_gap_eV": 1.26, "gap_type": "indirect", "valence_top_at": "zone-boundary point k = (0.5, 0, 0.5)", "conduction_bottom_at": "Γ", "least_direct_gap_eV": 1.58, "least_direct_gap_at": "Γ", "band_gap_with_spin_orbit_eV": 1.24, "least_direct_gap_with_spin_orbit_eV": 1.43}, "ground_state": {"method": "r²SCAN+rVV10", "program": "dft", "energy_above_hull_meV_per_atom": 58, "band_gap_eV": 1.05, "band_gap_with_spin_orbit_eV": 1.04, "magnetic_order": "none"}, "run_times": {"this_property": ["HSE06 single point with band energies, 2 runs (8 atoms): 8 s (16 k-points, bands at 1 k-point) and 15 s (49 k-points, bands at 5 k-points) on 16 vCPUs (Intel Xeon).", "HSE06+SOC single point with band energies (8 atoms, 16 k-points, bands at 1 k-point): 83 s on 16 vCPUs (Intel Xeon).", "Together these used 28 vCPU-minutes."]}}